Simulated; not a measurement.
{"formula": "WS2", "space_group": "P-6m2", "property": "Seebeck coefficient against doping and temperature", "of": {"carriers": "electrons"}, "method": {"name": "Boltzmann equation at a constant relaxation time, on r²SCAN's bands with spin–orbit coupling and without rVV10", "program": "The DFT code and BoltzTraP2 26.3.1", "known_error": "In our only tests with gaps over 1 eV in r²SCAN, on three oxides and TiCoSb, whose gaps reach 2.2 eV, it fell short of all 14 measured coefficients, typically by a third. Our checks add no k-points between the lines that a note describes, so a value can occasionally be off by several times what they show, above all where many bands cross near an edge, as in a supercell."}, "notes": ["Each mass is that of one parabolic band with as many electrons and the same conductivity or Seebeck coefficient.", "The values without an axis are for grains of all orientations side by side.", "While one sign of carrier conducts, the coefficient depends on how the relaxation time changes with energy, and not on its length. The second set of values has scattering in proportion to the density of states, which in doped crystals missed measurements by more, nearly always falling short, and sometimes had the wrong sign.", "Doping only moves the Fermi level in the static crystal's bands, which is crude at 10²¹ per cm³. Phonon drag and polarons are left out, and whether the crystal can be so doped or so heated isn't calculated.", "The remaining notes are on the crystal's structure and ground state.", "The gap in r²SCAN+rVV10 is typically 20 to 30% too narrow, by our tests."], "caution": "Some of these results are doubtful; see the notes after them.", "values": {"net_doping_per_cm3": [1e+18, 1e+19, 1e+20, 1e+21], "seebeck_coefficient_microvolt_per_K": {"300 K": [-564, -368, -192, -78], "600 K": [-686, -489, -297, -133], "900 K": [-733, -550, -354, -171]}, "seebeck_coefficient_with_scattering_by_density_of_states_microvolt_per_K": {"300 K": [-476, -282, -113, -42], "600 K": [-595, -398, -210, -79], "900 K": [-597, -467, -275, -112]}, "seebeck_coefficient_by_axis_microvolt_per_K": {"a": {"300 K": [-573, -377, -203, -84], "600 K": [-699, -501, -308, -138], "900 K": [-742, -558, -362, -175]}, "c": {"300 K": [-543, -347, -165, -46], "600 K": [-643, -445, -252, -103], "900 K": [-697, -511, -317, -149]}}, "conductivity_over_relaxation_time_1e18_per_ohm_m_s": {"300 K": [0.044, 0.44, 4.3, 37], "600 K": [0.039, 0.39, 3.9, 35], "900 K": [0.036, 0.36, 3.5, 33]}, "conductivity_over_relaxation_time_by_axis_1e18_per_ohm_m_s": {"a": {"300 K": [0.047, 0.47, 4.6, 47], "600 K": [0.046, 0.46, 4.6, 45], "900 K": [0.045, 0.44, 4.4, 42]}, "c": {"300 K": [0.039, 0.38, 3.5, 17], "600 K": [0.026, 0.26, 2.4, 16], "900 K": [0.02, 0.19, 1.9, 15]}}, "undoped_seebeck_coefficient_microvolt_per_K": {"600 K": -190, "900 K": -135}, "undoped_seebeck_coefficient_with_scattering_by_density_of_states_microvolt_per_K": {"600 K": 608, "900 K": 472}, "undoped_seebeck_coefficient_by_axis_microvolt_per_K": {"a": {"600 K": -169, "900 K": -129}, "c": {"600 K": -267, "900 K": -161}}, "undoped_conductivity_over_relaxation_time_1e18_per_ohm_m_s": {"600 K": 7.7e-05, "900 K": 0.0064}, "undoped_conductivity_over_relaxation_time_by_axis_1e18_per_ohm_m_s": {"a": {"600 K": 9.2e-05, "900 K": 0.0079}, "c": {"600 K": 4.8e-05, "900 K": 0.0034}}, "undoped_carriers_of_each_sign_per_cm3": {"600 K": 1100000000000000.0, "900 K": 9.6e+16}, "fermi_level_above_the_conduction_band_bottom_eV": {"300 K": [-0.1, -0.04, 0.04, 0.17], "600 K": [-0.27, -0.15, -0.02, 0.15], "900 K": [-0.46, -0.28, -0.1, 0.12]}, "conductivity_mass_in_electron_masses": {"300 K": [0.64, 0.64, 0.66, 0.77], "600 K": [0.72, 0.72, 0.73, 0.8], "900 K": [0.79, 0.79, 0.8, 0.85]}, "seebeck_mass_in_electron_masses": {"300 K": [1.7, 1.8, 1.9, 2.7], "600 K": [2.2, 2.2, 2.3, 2.6], "900 K": [2.4, 2.4, 2.4, 2.5]}, "highest_power_factor_over_relaxation_time_1e10_W_per_m_K2_s": {"300 K": 22, "600 K": 63, "900 K": 97}, "doping_at_that_power_factor_per_cm3": {"300 K": 1e+21, "600 K": 1e+21, "900 K": 1e+21}, "seebeck_coefficient_at_that_power_factor_microvolt_per_K": {"300 K": -80, "600 K": -133, "900 K": -171}, "with_a_coefficient_of_at_least_100_microvolt_per_K": {"highest_power_factor_over_relaxation_time_1e10_W_per_m_K2_s": {"300 K": 21}, "doping_at_that_power_factor_per_cm3": {"300 K": 5e+20}, "seebeck_coefficient_at_that_power_factor_microvolt_per_K": {"300 K": -101}}, "gap_of_these_bands_eV": 1.17}, "structure": {"cell": {"a": 3.169, "c": 19.319}, "sites": [["W", "1a", 0, 0, 0], ["W", "2h", "1/3", "2/3", 0.3233], ["S", "2g", 0, 0, 0.2424], ["S", "2g", 0, 0, 0.4042], ["S", "2h", "1/3", "2/3", 0.0809]], "relaxed_in": "r²SCAN+rVV10", "starting_structure": "a calculated one from the Alexandria database"}, "ground_state": {"method": "r²SCAN+rVV10", "program": "dft", "energy_above_hull_meV_per_atom": 8, "magnetic_order": "none"}, "notes_on_the_results": {"notes": ["The undoped crystal's own electrons and holes change the coefficient by 10 μV/K or more up to 10¹⁸ per cm³ at 900 K, and the second set's often at heavier doping and lower temperature too. Those values hang on the gap, and on giving electrons and holes the same relaxation time. r²SCAN usually makes a gap too narrow. HSE06 gives these bands a gap of 1.59 eV.", "The bands have a gap of 1.17 eV, against a gap of 1.25 eV without spin–orbit coupling.", "The sums count the calculated bands' states within 1.2 eV of the band edges, with BoltzTraP2's limit on the Fermi function's argument (fd._FD_XMAX) set to 60. For the second set, our script finds the mean squared velocity at each energy in bins of 0.005 meV, on up to eight randomly shifted k-meshes.", "BoltzTraP2 interpolated the bands from 429 k-points that symmetry leaves distinct, and misses further points near the edges by about 1 meV. The crystal's lattice planes lie up to 19.3 Å apart, so each k-point near a band edge was put on a line of 16 across the zone, at right angles to those planes. As a check, the sums were repeated with lines of half as many, and with a Fourier series that is smoother from one line to the next, each time with other random shifts. That changes the given tables of Seebeck coefficients and conductivities by 4% or less, with a coefficient's size taken as at least 86 μV/K and at most 500.", "The undoped values hang on the gap, and the coefficient above all on the assumption that electrons and holes have the same relaxation time. At 600 and 900 K the two sets disagree even in its sign, so the bands alone don't settle it. At 600 and 900 K they hold only for a perfect crystal, since a real one's defects can outnumber so few carriers. At 300 K so few carriers cross the gap that they aren't given.", "The highest power factor is sought among the dopings of 10¹⁷ to 10²¹ per cm³ that give the coefficient the carriers' own sign, and leave the Fermi level within 0.5 eV of the gap. At 600 and 900 K it is still rising at one of those limits. At 300 K its coefficient is under 100 μV/K in size, so the carriers' own conduction of heat would leave a poor thermoelectric.", "The remaining notes are on the crystal's structure and ground state.", "The crystal lies 8 meV per atom above another structure of this formula, a measured one (COD 9012191) in space group P6_3/mmc."]}, "run_times": {"this_property": ["r²SCAN single point, 2 runs (9 atoms): 6 s (98 k-points) and 12 s (288 k-points) on 4 vCPUs (AMD EPYC).", "r²SCAN single point with band energies, 3 runs (9 atoms, 98 k-points): from 6 s (bands at 8 k-points) to 14 s (bands at 67 k-points) on 4 vCPUs (AMD EPYC), summing to 29 s.", "r²SCAN+SOC single point with band energies, 3 runs (9 atoms, 98 k-points): from 10 s (bands at 28 k-points) to 20 s (bands at 98 k-points) on 16 vCPUs, summing to 41 s.", "r²SCAN+SOC single point with band energies, 2 runs (9 atoms, 98 k-points): 3.1 min (bands at 154 k-points) and 4.4 min (bands at 153 k-points) on 4 vCPUs (Intel Xeon).", "BoltzTraP2, band interpolation and Boltzmann transport, 3 runs (9 atoms, 18 bands): from 42 s (241 irreducible k-points) to 83 s (429 irreducible k-points) on 4 vCPUs (AMD EPYC), summing to 3.3 min.", "Together these used 57 vCPU-minutes."]}}